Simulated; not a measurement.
{"material": "amorphous La₅₁Nb₄₉ oxide", "nominal_atomic_percent": {"La": 17.06, "Nb": 16.39, "O": 66.56}, "how_its_cells_were_made": "The learned potential PET-MAD-S 1.6 cooled 6 melts of about 102 atoms (starting temperature 3600 to 4300 K) at 80 to 94 K/ps, with its pressure corrected to DFT's, to 45% of their starting temperature, and then to 300 K in a few ps. VASP, in r²SCAN+rVV10 without spin, then relaxed each glass's atoms and volume at 0 K. Springs kept the hot anions from pairing. So fast a quench leaves more disorder than a real glass has, and the composition may really crystallise or unmix.", "cell": "Number 2 of 6. One cell's values scatter about the glass's.", "atoms_in_the_cell": {"La": 18, "Nb": 16, "O": 67}, "structure": {"method": "A learned potential's quench, last relaxed in r²SCAN+rVV10 by our DFT code.", "cubic_cell_side_angstrom": 11.613, "positions_angstrom": {"La": [[3.9, 6.32, 1.83], [2.56, 2.98, 0.56], [8.49, 9.92, 0.56], [1.05, 0.25, 6.81], [3.94, 9.49, 7.1], [10.74, 1.45, 11.33], [11.35, 5.6, 11.5], [7.79, 10.27, 6.98], [0.82, 0.39, 2.89], [0.45, 6.08, 3.37], [0.64, 7.22, 7.54], [4.11, 10.23, 1.37], [3.45, 5.49, 6.72], [5.89, 8.57, 9.8], [5.13, 1.56, 7.58], [7.79, 4.23, 10.84], [2.39, 0.01, 10.11], [0.06, 3.49, 5.65]], "Nb": [[10.7, 10.04, 8.97], [8.06, 6.42, 2.23], [6.22, 0.79, 11.54], [8.94, 7.56, 9.62], [9.05, 6.7, 5.36], [2.65, 8.1, 10.2], [3.54, 3.28, 4.13], [6.63, 0.63, 3.79], [6.53, 5.65, 7.84], [1.98, 8.82, 4.36], [6.01, 3.81, 2.29], [6.62, 8.71, 3.95], [9.43, 2.87, 2.54], [8.71, 2.4, 8.13], [1.38, 3.11, 8.88], [0.12, 9.05, 0.49]], "O": [[8.79, 9.85, 9.43], [6.34, 5.79, 1.59], [1.61, 2.52, 7.08], [0.24, 8.46, 4.45], [5.14, 8.6, 2.83], [6.6, 2.66, 0.88], [5.83, 0.47, 5.43], [4.67, 4.8, 3.65], [3.31, 0.17, 7.88], [5.93, 10.22, 8.14], [9.59, 6.37, 3.51], [7.88, 8.31, 2.2], [3.64, 9.63, 9.61], [2.5, 7.25, 3.37], [4.47, 4.11, 1.15], [1.32, 4.93, 8.02], [10.27, 8.4, 11.07], [10.29, 2.82, 7.32], [0.96, 9.63, 8.43], [7.65, 7.67, 8.29], [0.29, 1.29, 4.92], [10.83, 6.08, 5.83], [8.09, 0.52, 0.27], [2.5, 7.71, 5.99], [3.01, 2.72, 9.63], [2.98, 7.24, 8.58], [2.59, 2.18, 2.95], [2.36, 10.35, 5.52], [7.2, 6.88, 4.2], [4.18, 0.67, 0.1], [6.43, 5.82, 9.7], [10.39, 1.33, 2.12], [10.91, 10.18, 1.63], [0.24, 7.48, 1.47], [6.13, 10.4, 11.44], [8.14, 1.75, 3.62], [1.29, 1.04, 0.6], [8.86, 8.47, 5.65], [0.62, 1.33, 9.17], [9.07, 2.29, 9.93], [7.98, 5.64, 6.47], [9.11, 5.97, 0.83], [5.77, 0.08, 2.21], [7.66, 1.07, 7.37], [3.99, 7.59, 11.4], [2.26, 10.04, 2.83], [5.87, 9.1, 5.57], [0.53, 3.58, 10.62], [2.13, 4.52, 4.72], [10.71, 3.82, 3.44], [7.72, 7.94, 11.01], [10.34, 11.18, 7.59], [6.17, 1.55, 9.9], [3.92, 2.66, 5.77], [0.93, 7.31, 10.35], [11.28, 10.78, 10.62], [9.52, 5.79, 9.79], [7.5, 10.48, 3.91], [10.36, 8.17, 8.34], [7.87, 4.28, 2.79], [1.65, 5.06, 1.43], [5.26, 4.3, 7.47], [7.66, 3.88, 8.4], [5.27, 6.91, 7.28], [1.95, 9.55, 11.58], [9.63, 3.44, 0.76], [5.43, 2.41, 3.45]]}}, "density": {"method": "The volume that VASP's r²SCAN+rVV10 gave after the learned potential's quench.", "known_error": "It was 4% from the measured density (root mean square) in 45 oxide glasses and dense films.", "g_per_cm3": 5.36}, "thermal_conductivity": {"method": "Calculated by the harmonic theory of Allen and Feldman, in r²SCAN+rVV10 without spin, by our plane-wave PAW DFT code. That relaxed the cell's atoms again at its volume, to 0.003 eV/Å, and found its force constants by perturbation theory, at 500 eV and Γ. They were interpolated to 4×4×4 wavevectors, with the long-ranged forces of the Born charges. A mode's diffusivity sums its couplings to the others by the heat flux, and we gave that sum's delta function a Gaussian's standard deviation of 0.93 meV, which is four spacings of the lower half of the modes. The modes have Bose–Einstein statistics, and the structure is frozen at every temperature. Anharmonicity, the long free paths of sound waves, any electrons' heat and a film's interfaces are left out.", "known_error": "It usually reads low, and it failed its check on films. For about 55 bulk oxide glasses at room temperature, it gave a median 0.8 of the measured value, and 0.65 to 1.1 for eight in ten. About a quarter of those were measured as diffusivities, which we multiplied by our own heat capacities. For 19 oxide and nitride films the median was 0.8 too, but that range was 0.5 to 1.6, and it predicted the changes between one laboratory's films no better than assuming none. In–Zn and In–Ga–Zn oxides read 0.45 to 0.75, and no oxide of Hf or Zr could be checked. Other temperatures are nearly unchecked, and the cold values can be much lower still, as Si₃N₄'s was at 100 K.", "cautions": ["Some of these results are doubtful; see the notes after them."], "at_300_k_w_per_m_k": 0.69, "along_x_y_and_z_at_300_k_w_per_m_k": [0.697, 0.689, 0.684], "by_temperature_w_per_m_k": {"100 K": 0.391, "150 K": 0.509, "200 K": 0.591, "250 K": 0.648, "300 K": 0.69, "400 K": 0.742, "500 K": 0.771, "600 K": 0.789}, "notes_on_the_results": {"cautions": ["In this cell, some interpolated modes away from Γ are imaginary, and are left out."]}}, "dielectric_response": {"method": "Perturbation theory in r²SCAN+rVV10 by our DFT code, on a shifted 2×2×2 mesh, with the ions' part from the harmonic modes at Γ. One soft mode can dominate that part in a cell.", "known_error": "These weren't themselves checked against measurements. In 356 oxide cells both constants were a median 2% above those of a method in VASP, whose static constant erred by about 25% against measured oxides. That one was 1.6 to 1.8 times too high for five of nine films with much La or Zr, and only 0.4 to 0.6 of the four highest measured constants, those of Nb₂O₅, SrTa₂O₆, LaLuO₃ and a bismuth borate.", "electronic_dielectric_constant": 4.18, "static_dielectric_constant": 23.0, "mean_born_charges_e": {"La": 4.34, "Nb": 5.28, "O": -2.43}}, "run_times": ["r²SCAN+rVV10 relaxation, perturbation theory with a field and Allen–Feldman sums in our DFT code (101 atoms): 829 s on 16 vCPUs (AMD EPYC)."]}